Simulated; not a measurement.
{"formula": "AgH3C5O3S", "space_group": "P-1", "property": "lattice thermal conductivity", "of": {"temperature_K": 600}, "method": {"name": "the phonons' Boltzmann equation with three-phonon, four-phonon and isotope scattering, and wave-like tunnelling between branches, on forces from r²SCAN", "program": "The DFT code, phono3py 4.13 and FourPhonon 1.3, with our own scripts for the force constants", "known_error": "In our tests near 300 K, some in PBEsol, crystals that were too anharmonic for this method or had imaginary modes came out at 0.3 to 4 times the measured value."}, "notes": ["Wavevectors q are in the reciprocal axes of the conventional cell.", "The remaining notes are on the crystal's structure and ground state.", "r²SCAN puts Cu's and Ag's filled d levels too high, so such a compound's gap is typically 0.6 to 1.1 eV too narrow, and can close."], "caution": "Some of these results are doubtful; see the notes after them.", "values": {"conductivity_W_per_m_K": null}, "structure": {"cell": {"a": 5.16, "b": 7.613, "c": 7.702, "alpha": 94.37, "beta": 106.73, "gamma": 94}, "sites": [["Ag", "2i", 0.205, 0.2636, 0.4026], ["H", "2i", 0.3083, 0.4316, 0.9767], ["H", "2i", 0.4026, 0.7066, 0.763], ["H", "2i", 0.4575, -0.0069, 0.2986], ["C", "2i", 0.0156, 0.2096, 0.8893], ["C", "2i", 0.0781, 0.9619, 0.0782], ["C", "2i", 0.2453, 0.3016, 1.0053], ["C", "2i", 0.3219, 0.0576, 0.1932], ["C", "2i", 0.4027, 0.2258, 0.1576], ["O", "2i", -0.0045, 0.5224, 0.3002], ["O", "2i", 0.1302, 0.8173, 0.4638], ["O", "2i", 0.432, 0.6797, 0.3145], ["S", "2i", 0.1493, 0.6937, 0.3122]], "relaxed_in": "r²SCAN", "starting_structure": "a measured one from the Crystallography Open Database"}, "ground_state": {"method": "r²SCAN", "program": "dft", "energy_above_hull_meV_per_atom": 251, "magnetic_order": "none"}, "notes_on_the_results": {"notes": ["The conductivity isn't settled, since the calculation gives its phonons a mean width of 13.5% of their frequencies, which is too wide for the method, whose limit is 8%. That width may be the method's error, since the crystal has stiff bonds, with phonons up to 3239 cm⁻¹, and where such bonds swing, as in a molecular ion, this method can overstate four-phonon scattering. Without four-phonon scattering, whose calculated rates are unsure once they are so high, the mean width would be 5.0%. The fitted force constants give no imaginary phonon.", "The solution itself came to 1.22 W/(m K), as a mean over directions. That and the figures below may be far off, and count as no values. In our tests, crystals that were too anharmonic mostly came out at 0.4 to 0.9 times their measured conductivities, but CuI at 4 times. The force constants were fitted to the forces in 142 randomly displaced supercells, with Born charges found by perturbation theory with r²SCAN.", "By direction, the solution came to 0.89 W/(m K) along a, 1.52 along b and 1.06 along c, and its principal values are 0.43, 1.39 and 1.83. The lowest lies 44° from a.", "The heat capacity is 2.65 MJ/(m³ K). In displacements as large as classical thermal motion's, the cubic forces are 18% of the harmonic ones. The strongest bonds set that figure, which says little of a loosely held atom. Over all the modes, most of which carry little heat, the phonons' widths are on average 13.5% of their frequencies, and would be 5.0% without four-phonon scattering. Four-phonon collisions make 41% of the scattering of those that carry the heat.", "Half of the heat is carried by phonons below 28 cm⁻¹, and nine tenths below 184, in a spectrum that reaches 3239 and whose widest gap runs from 1612 to 3178. Half is carried by free paths of over 5.7 nm, in modes that hold 0.48% of the heat capacity. Half is carried by phonons that are faster than 1.7 km/s, and half by those that live longer than 2.9 ps. These medians follow whichever modes still carry the heat, so more scattering can raise them. Those figures are of the mean over directions. In the worst one, half of the heat is carried by modes that hold 0.27% of the heat capacity, and the carriers' velocities have a median component that way of 0.94 km/s, and their lifetimes a median of 3.1 ps. In the best, those are 0.40%, 1.3 km/s and 2.6 ps.", "By frequency, in steps of 100 cm⁻¹ from zero, the shares of the heat are 87, 3, 1, 1, 0 and 3%, with 4% above 600. By branch, counted from the lowest at each wavevector, the first 6 carry 31, 30, 20, 3, 1 and 1%, and the other 72 together 15%.", "These are the 8 modes with the largest shares of the heat on this mesh of 225 wavevectors, each with its number of equivalent wavevectors, its frequency, speed and lifetime, and their joint share: branch 3 at q = (1/9, 0, 0), ×2, 27 cm⁻¹, 3.9 km/s, 6.0 ps, 7.3%; branch 2 at q = (0, 0, 1/5), ×2, 18 cm⁻¹, 2.0 km/s, 9.1 ps, 3.7%; branch 2 at q = (1/9, 0, 0), ×2, 15 cm⁻¹, 2.1 km/s, 9.7 ps, 3.3%; branch 2 at q = (0, 1/5, 0), ×2, 18 cm⁻¹, 2.0 km/s, 6.8 ps, 2.9%; branch 3 at q = (1/9, 0, −1/5), ×2, 29 cm⁻¹, 3.0 km/s, 2.9 ps, 2.4%; branch 1 at q = (1/9, 0, −1/5), ×2, 15 cm⁻¹, 1.7 km/s, 8.2 ps, 2.4%; branch 2 at q = (1/9, 0, −1/5), ×2, 19 cm⁻¹, 1.9 km/s, 6.4 ps, 2.2%; branch 1 at q = (1/9, 0, 0), ×2, 10 cm⁻¹, 1.4 km/s, 15 ps, 2.2%. The modes nearest Γ also stand for the longer waves that the mesh misses, so their shares, and those of the lowest frequencies, depend on the mesh. The four-phonon rates are sampled at random, so the lifetime and share of a mode that is scattered mostly that way can be far off.", "It would be 19% higher without four-phonon scattering, the same with one isotope of each element, and the same by relaxation times, which treat every collision as resisting the flow. Tunnelling between modes gives 80% of it, or 0.97 W/(m K), which is left out of the shares of the heat above. Our own correction for the longest sound waves, which phono3py's mesh samples poorly, gives 4% of the conductivity. In grains of 100 nm, whose walls scatter every phonon, it is 1.20 W/(m K), or 98% as much. That includes 0.97 W/(m K) of tunnelling, which was calculated again with the walls' scattering added to the modes' widths. Of the heat in those grains, tunnelling aside, half is carried below 29 cm⁻¹ and nine tenths below 215, and the lowest three branches carry 78%. With tunnelling, the conductivity within such a grain is 0.88 W/(m K) along a, 1.51 along b and 1.03 along c. Tunnelling isn't calculated again for the mean values without four-phonon scattering and with one isotope of each element, but is held at 0.97 W/(m K).", "By the fitted force constants, the lowest optical mode at Γ is 41 cm⁻¹, with 68% of its kinetic energy on Ag and 15% on O; and the lowest mode of the waves that double the cell, at q = (0, 1/2, 0), is 25 cm⁻¹, moving the atoms mostly along a, with 48% of its kinetic energy on Ag, 21% on O, 17% on C and 12% on S. Under 40 cm⁻¹ the fit can be off by tens of cm⁻¹, and can hide a weak instability. A mode can be low because its atoms are heavy, so these shares needn't show which atom is held most loosely.", "At 600 K its phonons are strongly damped. Heat then also shifts their frequencies, which is left out, and can change the value by a third or more. The widths and the four-phonon share may be too high, and the conductivity too low, since the crystal has stiff bonds, with phonons up to 3239 cm⁻¹, and where such bonds swing, as in a molecular ion, this method can overstate four-phonon scattering. Hydrogen's zero-point motion is large, and its effect on the force constants is left out. In our test, r²SCAN gave LiH 1.5 times its measured conductivity, and NaH 3 times a pressed pellet's.", "A separate calculation of its harmonic spectrum, by frozen waves, found no imaginary mode at its own wavevectors."]}, "run_times": {"this_property": ["Drawing of randomly displaced supercells: 6 s on 4 vCPUs (Intel Xeon).", "r²SCAN single point, 146 runs: from 4 s (78 atoms, 6 k-points) to 30 s (130 atoms, 6 k-points) on 16 vCPUs, summing to 31 min.", "r²SCAN DFPT permittivity and Born charges with their ground state (26 atoms, 60 k-points, further k-points of its own for the field's response): 28 s on 16 vCPUs (Intel Xeon).", "phono3py and FourPhonon, phonon Boltzmann transport with three-phonon scattering and randomly sampled four-phonon processes, after a fit of force constants to given forces (26 atoms, 225 three-phonon q-points): 20 min on 16 vCPUs (AMD EPYC).", "Together these used 14 vCPU-hours."]}}